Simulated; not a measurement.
{"formula": "MgS", "space_group": "Fm-3m", "property": "barrier to an ion's migration", "of": {"ion": "S", "charge": -2, "mechanism": "vacancy", "path": "the easiest"}, "method": {"name": "r²SCAN in a supercell, on paths from nudged elastic bands in the learned potential PET-MAD", "program": "The DFT code, with UPET 0.3.1 and ASE 3.30 for the paths", "known_error": "For doubly charged ions in crystals without moments we have compared only four barriers with measurements, which plain r²SCAN missed by 0.1 to 0.3 eV, three of them too low."}, "notes": ["The barrier is the least energy, above the lowest form of one isolated vacancy, at which the hops that were found join into an endless path. The energy to make the vacancy, its binding to other defects, and zero-point motion are left out.", "The supercell has 54 atoms and repeats every 11.0 Å, with the crystal's lattice held. The vacancy is made by removing S²⁻, against a uniform background charge, so no polaron goes with it.", "The potential's own values and the size corrections come from structures that the learned potential PET-MAD relaxed and DFT didn't. The potential was trained on r²SCAN, and has no notion of charge.", "Each energy has its own size correction, for the strain between the defect and its periodic copies, which the potential finds in a cell of 324 atoms. By a sum over point charges, the charge's interaction with its copies makes the barrier too high by about 0.9 eV divided by the static permittivity, which wasn't calculated.", "Fixed settings of the search for hops, unless a run says otherwise: BFGS relaxes the defect's forms to 0.015 eV/Å or for 150 steps, whichever comes first. A band starts with 5 to 9 images between its ends, and has springs of 1 eV/Å² and the improved tangent. FIRE moves it to 0.3 eV/Å or for 25 steps, and then, with its top image climbing and looser limits for the others, to 0.04 eV/Å or for 80 steps. A band that passes a resting place is split there. A top image that hasn't settled is then moved on its own, by BFGS. A hop is given up if its ends relax to other places, if over 0.12 eV/Å is left on its top image, or if an atom jumps over 2.2 Å between images. In a larger cell BFGS relaxes each form and saddle to 0.01 eV/Å or for 110 steps, with a saddle kept from moving along its band. Any band still running 120 minutes into the search is stopped, and so is any relaxation at 180 minutes.", "Fixed settings of DFT's correction of a hop: it takes up to 10 quasi-Newton steps, which start from the potential's force constants and move no atom over 0.2 Å. They end once the next is predicted to change the energy by under 0.02 eV, or 0.06 after the last that is allowed, and that change is added. A saddle whose first forces reach 0.15 eV/Å (rms) is also tested by a step off it, if any step is left.", "The remaining notes are on the crystal's structure and ground state.", "The gap in r²SCAN is typically 20 to 30% too narrow, by our tests."], "caution": "Some of these results are doubtful; see the notes after them.", "structure": {"cell": {"a": 5.204}, "sites": [["Mg", "4a", 0, 0, 0], ["S", "4b", 0.5, 0.5, 0.5]], "relaxed_in": "r²SCAN", "starting_structure": "a measured one from the Crystallography Open Database"}, "values": {"barrier_eV": 1.79, "path_crosses_the_crystal": "in all three directions", "hops_calculated_in_DFT": [{"between": "two S sites", "length_Å": 3.68, "direction": "along ⟨110⟩", "saddle_above_the_lowest_form_eV": 1.79}], "neighbours_of_the_moving_ion": {"at_the_limiting_saddle": "2 Mg at 2.30 Å, 2 more Mg at 2.81 Å and 4 S at 3.21 to 3.58 Å", "nearest_other_atom_there": "Mg at 3.54 Å", "nearest_Mg_there_had_they_not_moved": "1.87 Å", "nearest_Mg_when_it_is_on_its_lattice_site": "6 at 2.60 Å"}, "size_correction_in_the_barrier_eV": -0.08, "by_the_learned_potential_alone": {"barrier_eV": 1.94, "energies_along_the_limiting_hop_without_size_correction_eV": [0.0, 0.3, 1.0, 1.73, 2.02, 1.78, 1.07, 0.33, 0.0], "limiting_hop_bows_by_Å": 0.3}}, "ground_state": {"method": "r²SCAN", "program": "dft", "energy_above_hull_meV_per_atom": 0, "magnetic_order": "none"}, "notes_on_the_results": {"notes": ["For the vacancy, DFT's energy is that of a structure which the potential relaxed and DFT didn't, since DFT's forces on it were already small.", "On the potential's vacancy and saddle, r²SCAN found forces of 0.07 eV/Å (rms). Relaxing the saddle in r²SCAN moved atoms by up to 0.06 Å. That took 1 step for the saddle.", "In the supercell the potential has 2.02 eV for the saddle that limits its own easiest path, and on the same structures, with no atom moved, a second potential, PET-OMat, has 2.03 eV.", "The search follows a limited number of forms and hops, and can miss a lower path. Of 2 candidate hops, 1 was followed to a saddle.", "The remaining notes are on the crystal's structure and ground state.", "Learned potentials relaxed some other structures of this formula and put them higher, and DFT didn't calculate them, so one may still be lower."]}, "run_times": {"this_property": ["The learned potential PET-MAD, relaxations and nudged elastic bands for a vacancy's hops (53 atoms, at least 1 path, minima and saddles relaxed again with 323 atoms): 46 s on 16 vCPUs (Intel Xeon).", "The learned potential PET-MAD, finite-difference Hessian to precondition DFT's steps, 2 runs (53 atoms): 41 to 44 s each on 4 vCPUs (AMD EPYC).", "r²SCAN single point, 3 runs (53 atoms, 1 k-point, charged cell): 8 to 28 s each on 4 vCPUs, summing to 51 s.", "Together these used 21 vCPU-minutes."]}}